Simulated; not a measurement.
{"formula": "Sr3Zn2As4", "space_group": "C2/m", "property": "electric field gradients and quadrupole couplings", "method": {"name": "r²SCAN+rVV10", "program": "dft", "known_error": "In our tests on 74 crystals, 83 quadrupole couplings of various elements lay typically 10% from the measured ones, and within 25% four times in five, though small ones can be far off."}, "notes": ["The gradients are for atoms at rest. Vzz is the tensor's principal value of largest size. A coupling is the size of eQVzz/h, for the isotope's tabulated quadrupole moment Q (Stone, IAEA, INDC(NDS)-0833, 2021). A site's number counts its element's sites in the structure's order."], "caution": "Some of these results are doubtful; see the notes after them.", "values": {"sites": {"Sr1": {"Vzz_1e21_V_per_m2": 4.73, "asymmetry": 0.33, "isotope": "87Sr", "quadrupole_coupling_size_MHz": 34.9, "highest_NQR_line_MHz": 5.76}, "Sr2": {"Vzz_1e21_V_per_m2": 1.35, "asymmetry": 0.5, "isotope": "87Sr", "quadrupole_coupling_size_MHz": 9.98, "highest_NQR_line_MHz": 1.63}, "Zn": {"Vzz_1e21_V_per_m2": 1.76, "asymmetry": 0.64, "isotope": "67Zn", "quadrupole_coupling_size_MHz": 5.2, "highest_NQR_line_MHz": 1.46}, "As1": {"Vzz_1e21_V_per_m2": 5.74, "asymmetry": 0.81, "Vzz_axis": "along b", "isotope": "75As", "quadrupole_coupling_size_MHz": 43.2, "highest_NQR_line_MHz": 23.8}, "As2": {"Vzz_1e21_V_per_m2": 28.0, "asymmetry": 0.52, "Vzz_axis": "towards a neighbouring As", "isotope": "75As", "quadrupole_coupling_size_MHz": 211, "highest_NQR_line_MHz": 110}}}, "structure": {"cell": {"a": 16.078, "b": 4.302, "c": 6.931, "beta": 112.67}, "sites": [["Sr", "2a", 0, 0, 0], ["Sr", "4i", 0.1424, 0, 0.5801], ["Zn", "4i", 0.3283, 0, 0.0314], ["As", "4i", 0.2066, 0, 0.1868], ["As", "4i", 0.4915, 0, 0.3148]], "relaxed_in": "r²SCAN+rVV10", "starting_structure": "a calculated one, made by putting other elements into a structure from the Materials Project or the Crystallography Open Database and relaxing it with the learned potential PET-OMat"}, "ground_state": {"method": "r²SCAN+rVV10", "program": "dft", "energy_above_hull_meV_per_atom": 0, "magnetic_order": "none"}, "notes_on_the_results": {"notes": ["By Löwdin's projections, As1's p orbital along the axis of Vzz holds 1.41 electrons, and the two across it 1.45 each on average; As2's p orbital along the axis of Vzz holds 0.98 electrons, and the two across it 1.45 each on average. These counts move charge from anions to cations, so they compare only between sites with like neighbours, and to about 0.03 electron. In our tests such counts followed large changes of a gradient, but not always those of about 10%.", "At Sr1, Sr2 and Zn, a coarser mesh of k-points may change the gradient by up to a quarter, or by 0.04 × 10²¹ V/m² where it is small.", "Where the asymmetry is near 1, Vzz's sign and axis say little.", "The remaining notes are on the crystal's structure and ground state.", "The ground state's bands, in r²SCAN+rVV10, touch or overlap only slightly, and that functional can close a real gap."]}, "run_times": {"this_property": ["r²SCAN+rVV10 single point with electric field gradients, 2 runs (9 atoms): 29 s (972 k-points) and 36 s (1,920 k-points) on 16 vCPUs (AMD EPYC).", "r²SCAN+rVV10 single point (9 atoms, 432 k-points): 30 s on 16 vCPUs (AMD EPYC).", "Together these used 25 vCPU-minutes."]}}